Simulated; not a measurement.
{"material": "amorphous Ta₇₂Zr₂₈ oxide", "nominal_atomic_percent": {"O": 70.24, "Ta": 21.43, "Zr": 8.33}, "how_its_cells_were_made": "The learned potential PET-MAD-S 1.6 cooled 6 melts of about 102 atoms (starting temperature 3900 to 4500 K) at 85 to 99 K/ps, with its pressure corrected to DFT's, to 45% of their starting temperature, and then to 300 K in a few ps. VASP, in r²SCAN+rVV10 without spin, then relaxed each glass's atoms and volume at 0 K. Springs kept the hot anions from pairing. So fast a quench leaves more disorder than a real glass has, and the composition may really crystallise or unmix.", "cell": "Number 3 of 6. One cell's values scatter about the glass's.", "atoms_in_the_cell": {"O": 71, "Ta": 22, "Zr": 8}, "structure": {"method": "A learned potential's quench, last relaxed in r²SCAN+rVV10 by our DFT code.", "cubic_cell_side_angstrom": 11.209, "positions_angstrom": {"O": [[3.02, 5.07, 2.28], [4.76, 4.21, 0.57], [2.47, 2.37, 3.74], [4.74, 1.6, 4.97], [6.01, 2.28, 10.17], [10.49, 8.37, 8.74], [9.11, 8.83, 2.22], [6.81, 0.74, 6.29], [8.8, 9.93, 9.76], [2.48, 11.07, 2.87], [1.86, 2.43, 9.09], [2.65, 8.26, 4.18], [0.96, 7.26, 6.37], [7.18, 4.47, 0.05], [3.57, 3.37, 6.22], [8.75, 6.37, 8.52], [4.75, 9.67, 9.42], [6.61, 5.43, 2.33], [10.87, 10.94, 2.53], [7.15, 7.41, 3.91], [9.66, 6.56, 11.15], [9.14, 2.06, 4.66], [7.11, 7.52, 0.9], [6.82, 7.97, 9.55], [3.58, 4.67, 9.77], [0.71, 10.03, 7.4], [9.31, 3.65, 7.36], [1.51, 6.93, 0.26], [10.72, 1.47, 7.02], [10.87, 7.2, 3.73], [5.29, 3.84, 3.67], [7.37, 10.13, 4.1], [8.4, 1.33, 8.61], [10.85, 1.35, 10.02], [1.18, 8.83, 2.0], [1.91, 5.49, 4.92], [3.51, 9.38, 0.8], [0.82, 6.36, 8.95], [5.29, 1.73, 1.66], [7.79, 0.86, 0.13], [7.73, 2.89, 2.34], [10.71, 9.59, 4.85], [1.65, 1.92, 0.97], [6.75, 4.84, 8.71], [9.57, 6.06, 6.15], [4.43, 10.39, 4.11], [2.12, 8.64, 9.51], [6.86, 3.2, 6.65], [4.16, 6.89, 0.01], [3.58, 0.73, 10.62], [6.74, 6.07, 6.25], [1.06, 4.12, 7.38], [10.4, 4.21, 9.82], [10.75, 4.35, 4.38], [6.16, 10.01, 0.83], [9.11, 11.0, 6.26], [1.08, 10.56, 10.96], [8.1, 8.76, 7.05], [1.03, 0.67, 4.84], [1.38, 4.53, 0.06], [5.03, 8.34, 2.53], [4.86, 0.7, 7.85], [4.69, 3.24, 8.27], [4.51, 5.97, 4.76], [9.22, 5.13, 2.18], [5.63, 9.53, 6.58], [10.55, 2.61, 2.33], [3.31, 5.84, 7.41], [7.93, 4.55, 4.55], [3.06, 8.58, 7.17], [3.02, 11.1, 6.34]], "Ta": [[7.36, 10.19, 5.91], [5.26, 2.18, 6.71], [8.5, 8.23, 8.76], [6.04, 3.49, 1.97], [0.06, 5.7, 10.51], [9.06, 0.53, 10.09], [6.46, 5.74, 4.33], [5.56, 4.02, 9.89], [10.74, 9.1, 3.02], [0.99, 8.15, 8.08], [9.29, 3.5, 3.42], [11.1, 6.03, 5.13], [8.08, 5.85, 0.93], [3.47, 9.3, 2.9], [3.06, 5.39, 0.44], [1.77, 1.13, 10.57], [4.23, 10.07, 7.64], [1.86, 8.88, 0.17], [3.18, 0.61, 4.61], [11.1, 11.01, 6.09], [2.88, 4.15, 7.92], [8.05, 5.16, 7.23]], "Zr": [[11.07, 2.91, 8.45], [7.05, 8.88, 2.51], [8.58, 1.9, 6.55], [5.45, 8.4, 10.95], [3.06, 7.03, 5.75], [0.79, 1.35, 2.73], [3.25, 4.2, 4.12], [5.59, 0.65, 0.08]]}}, "density": {"method": "The volume that VASP's r²SCAN+rVV10 gave after the learned potential's quench.", "known_error": "It was 4% from the measured density (root mean square) in 45 oxide glasses and dense films.", "g_per_cm3": 6.89}, "thermal_conductivity": {"method": "Calculated by the harmonic theory of Allen and Feldman, in r²SCAN+rVV10 without spin, by our plane-wave PAW DFT code. That relaxed the cell's atoms again at its volume, to 0.003 eV/Å, and found its force constants by perturbation theory, at 500 eV and Γ. They were interpolated to 4×4×4 wavevectors, with the long-ranged forces of the Born charges. A mode's diffusivity sums its couplings to the others by the heat flux, and we gave that sum's delta function a Gaussian's standard deviation of 1.1 meV, which is four spacings of the lower half of the modes. The modes have Bose–Einstein statistics, and the structure is frozen at every temperature. Anharmonicity, the long free paths of sound waves, any electrons' heat and a film's interfaces are left out.", "known_error": "It usually reads low, and it failed its check on films. For about 55 bulk oxide glasses at room temperature, it gave a median 0.8 of the measured value, and 0.65 to 1.1 for eight in ten. About a quarter of those were measured as diffusivities, which we multiplied by our own heat capacities. For 19 oxide and nitride films the median was 0.8 too, but that range was 0.5 to 1.6, and it predicted the changes between one laboratory's films no better than assuming none. In–Zn and In–Ga–Zn oxides read 0.45 to 0.75, and no oxide of Hf or Zr could be checked. Other temperatures are nearly unchecked, and the cold values can be much lower still, as Si₃N₄'s was at 100 K.", "cautions": ["Some of these results are doubtful; see the notes after them."], "at_300_k_w_per_m_k": 0.718, "along_x_y_and_z_at_300_k_w_per_m_k": [0.762, 0.685, 0.708], "by_temperature_w_per_m_k": {"100 K": 0.383, "150 K": 0.511, "200 K": 0.602, "250 K": 0.668, "300 K": 0.718, "400 K": 0.784, "500 K": 0.823, "600 K": 0.847}, "notes_on_the_results": {"cautions": ["In this cell, some interpolated modes away from Γ are imaginary, and are left out."]}}, "dielectric_response": {"method": "Perturbation theory in r²SCAN+rVV10 by our DFT code, on a shifted 2×2×2 mesh, with the ions' part from the harmonic modes at Γ. One soft mode can dominate that part in a cell.", "known_error": "These weren't themselves checked against measurements. In 356 oxide cells both constants were a median 2% above those of a method in VASP, whose static constant erred by about 25% against measured oxides. That one was 1.6 to 1.8 times too high for five of nine films with much La or Zr, and only 0.4 to 0.6 of the four highest measured constants, those of Nb₂O₅, SrTa₂O₆, LaLuO₃ and a bismuth borate.", "electronic_dielectric_constant": 4.27, "static_dielectric_constant": 19.2, "mean_born_charges_e": {"O": -2.49, "Ta": 5.95, "Zr": 5.72}}, "run_times": ["r²SCAN+rVV10 relaxation, perturbation theory with a field and Allen–Feldman sums in our DFT code (101 atoms): 586 s on 16 vCPUs (AMD EPYC)."]}